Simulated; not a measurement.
{"material": "amorphous Ge₃₅Sb₃₅Se₃₀", "family": "selector and phase-change alloys", "design": {"base": "Ge", "second": "Sb", "second_percent": 35, "third": "Se", "third_percent": 30, "fourth": null, "fourth_percent": 0}, "nominal_atomic_percent": {"Ge": 35.0, "Sb": 35.0, "Se": 30.0}, "method": "One cell of this glass, which learned potentials quenched from the melt and DFT then relaxed. One cell's values scatter about the glass's. The melts were cooled under a load, which was chosen to bring six trial glasses near their measured densities. So fast a quench leaves more disorder than a real glass has, and the composition may really crystallise or unmix. VASP then calculated the cells in r²SCAN+rVV10 at one k-point, without spin. A cell counts as relaxed if no force is over 0.15 eV/Å. A learned potential proposes how the ions follow a strain or a field, and directions in which it slides are pinned. That can leave one cell's modulus a fifth too high. The moduli are Voigt's averages, an upper bound. Neighbours are counted within 0.4 Å of the sum of their covalent radii but not across four-membered rings, and their means are over the atoms. The mean bond length averages each kind of bond's median. The formation energy is from the elements' crystals and molecules, whose runs had their own cutoff and k-meshes, with no correction. The electrons' responses are plain r²SCAN's. The spectrum is of independent electrons on a finer mesh, with the empty bands raised by HSE06's shift. Tauc's line is fitted where α is 100,000 to 400,000 per cm. The index is at 1550 nm, from that spectrum alone. The index leaves out the defects' absorption, below the Tauc gap or under 0.25 eV in r²SCAN. A nearly gapless cell's index can be a fifth from the others'.", "check_against_measurements": {"summary": "Against measurements on chalcogenide films and glasses, this method's mean error, and its root-mean-square error in a change, were: density 3% low and 4% (32 cases, and 1 with no value); Young's modulus 14% low and 20% (32 cases); index 7% high and 11% (18 cases); dielectric constant κ 4% high and 24% (8 cases, and 2 with no value); Tauc gap 22% low and 29% (27 cases). Over amorphous materials of all sorts, they were 1% high and 2% for 50 bond lengths, and 1% high and 13% for 53 coordination numbers. Between like materials the Tauc gap did no better than predicting no change. There were too few cases to judge dielectric constant κ. No formation energy or thermal conductivity was compared.", "properties": {"density": {"bar": "met", "least_change_taken_as_resolved": "10%"}, "Young's modulus": {"bar": "missed, with an error in a change of 20%, against a bar of 13% and 44% for predicting no change", "least_change_taken_as_resolved": "22%"}, "refractive index": {"bar": "missed, with an error in a change of 11%, against a bar of 3.5% and 22% for predicting no change", "least_change_taken_as_resolved": "13%"}, "mean bond length": {"bar": "missed, with an error in a change of 2.7% among films, against a bar of 2% and 22% for predicting no change", "least_change_taken_as_resolved": "4%"}, "mean coordination number": {"bar": "missed, with an error in a change of 13% (15% among films), against a bar of 10% and 69% for predicting no change", "least_change_taken_as_resolved": "17%"}}, "failed": {"Tauc gap, between like materials": "an error in a change of 29%, against a bar of 9% and 24% for predicting no change"}}, "atoms_in_the_cell": {"Ge": 36, "Sb": 36, "Se": 31}, "density_g_per_cm3": 5.388, "youngs_modulus_gpa": 37.713, "mean_coordination": 3.223, "mean_bond_length_angstrom": 2.628, "formation_energy_ev_per_atom": -0.003, "bulk_modulus_gpa": 26.689, "shear_modulus_gpa": 14.912, "failures": [], "structure_from_the_learned_potential": {"cubic_cell_side_angstrom": 14.197, "positions_angstrom": {"Ge": [[13.483, 8.041, 13.826], [2.856, 3.45, 8.077], [1.569, 9.142, 5.579], [8.386, 10.201, 9.613], [12.7, 0.149, 7.658], [0.126, 13.025, 13.854], [5.247, 5.665, 7.14], [7.119, 6.994, 12.295], [6.176, 8.81, 13.606], [13.181, 6.506, 7.731], [11.187, 13.249, 1.477], [5.491, 7.75, 8.46], [9.211, 5.77, 12.534], [13.948, 9.084, 10.632], [7.386, 7.964, 10.042], [11.176, 5.982, 11.059], [2.104, 3.326, 11.693], [8.5, 13.945, 4.545], [6.234, 7.977, 4.597], [5.665, 9.408, 6.649], [13.697, 10.225, 6.323], [11.02, 3.823, 9.82], [10.764, 3.701, 1.855], [12.244, 4.178, 7.745], [11.776, 3.672, 4.169], [10.63, 5.741, 0.314], [12.663, 0.737, 2.456], [12.149, 7.771, 9.609], [0.913, 0.267, 2.743], [7.702, 9.929, 0.919], [3.78, 0.098, 13.342], [9.3, 14.182, 9.799], [8.789, 13.966, 2.01], [7.129, 12.355, 0.767], [0.652, 0.435, 10.426], [1.89, 1.81, 4.409]], "Sb": [[8.007, 3.487, 11.855], [0.685, 5.812, 2.431], [8.354, 8.071, 2.788], [4.652, 4.533, 0.288], [12.287, 8.006, 5.734], [4.35, 2.818, 4.012], [2.051, 8.304, 3.113], [2.89, 11.15, 8.768], [2.974, 5.116, 5.87], [0.303, 10.937, 1.325], [10.034, 12.39, 6.195], [5.496, 4.955, 11.755], [5.592, 1.235, 6.163], [7.68, 3.918, 3.147], [11.903, 11.002, 2.716], [6.566, 12.85, 12.329], [5.463, 13.155, 9.345], [5.282, 10.362, 11.651], [12.304, 6.536, 3.305], [9.53, 8.459, 6.297], [10.783, 9.924, 8.489], [7.136, 11.491, 7.626], [0.256, 4.009, 4.75], [3.166, 8.403, 9.514], [9.19, 11.9, 11.502], [5.77, 0.789, 2.462], [2.927, 10.106, 13.4], [3.526, 10.893, 5.993], [8.49, 4.02, 9.065], [12.825, 12.461, 5.117], [10.864, 1.62, 11.333], [14.195, 11.117, 8.846], [1.592, 7.19, 7.377], [11.19, 8.226, 1.268], [1.671, 7.867, 12.086], [2.785, 0.743, 8.542]], "Se": [[12.63, 9.887, 12.441], [7.029, 5.83, 5.533], [2.145, 4.372, 13.805], [1.679, 12.228, 3.115], [6.211, 13.138, 4.798], [4.869, 12.658, 1.569], [12.51, 13.947, 10.141], [9.504, 9.792, 13.596], [11.982, 13.347, 13.409], [4.116, 8.028, 0.348], [14.18, 2.305, 11.738], [4.155, 6.922, 3.799], [2.074, 4.877, 9.877], [5.322, 1.904, 0.06], [1.431, 0.778, 0.425], [8.896, 2.165, 1.273], [13.784, 2.424, 7.41], [7.535, 5.944, 1.35], [8.016, 1.976, 5.427], [11.5, 1.236, 4.462], [12.727, 5.693, 13.009], [5.32, 3.584, 8.302], [1.333, 12.685, 11.825], [12.786, 2.66, 1.039], [10.294, 0.635, 7.599], [10.541, 4.45, 6.071], [9.015, 6.59, 8.897], [7.171, 0.942, 9.22], [3.767, 1.689, 11.264], [9.275, 10.34, 4.48], [1.836, 0.1, 6.103]]}}, "structure_relaxed_by_dft": {"cubic_cell_side_angstrom": 14.279, "positions_angstrom": {"Ge": [[13.701, 7.993, 14.039], [2.845, 3.607, 8.232], [1.622, 9.24, 5.616], [8.398, 10.202, 9.736], [12.864, 0.204, 7.593], [0.101, 13.031, 13.91], [5.32, 5.778, 7.15], [7.227, 7.052, 12.424], [6.233, 8.811, 13.816], [13.251, 6.6, 7.796], [11.284, 13.367, 1.507], [5.536, 7.877, 8.437], [9.275, 5.731, 12.65], [14.015, 9.152, 10.798], [7.409, 7.951, 10.095], [11.176, 6.05, 11.087], [2.096, 3.386, 11.821], [8.535, 13.968, 4.506], [6.251, 8.229, 4.452], [5.788, 9.54, 6.659], [13.811, 10.319, 6.367], [11.12, 3.876, 9.845], [11.114, 3.71, 1.767], [12.316, 4.24, 7.741], [11.911, 3.721, 4.172], [10.852, 5.761, 0.257], [12.758, 0.772, 2.475], [12.225, 7.858, 9.719], [0.886, 0.21, 2.769], [7.666, 10.034, 1.117], [3.961, 14.001, 13.771], [9.328, 14.171, 9.685], [8.864, 14.041, 1.979], [7.106, 12.5, 0.639], [0.616, 0.51, 10.616], [1.852, 1.812, 4.405]], "Sb": [[7.96, 3.498, 11.949], [0.579, 6.003, 2.364], [8.577, 7.959, 2.736], [4.697, 4.635, 0.223], [12.359, 8.127, 5.793], [4.285, 2.877, 4.165], [2.083, 8.378, 3.115], [2.93, 11.094, 8.884], [2.944, 5.272, 5.995], [0.281, 10.947, 1.351], [10.144, 12.446, 6.177], [5.536, 5.093, 11.769], [5.572, 1.012, 6.101], [7.799, 3.777, 2.928], [11.981, 11.046, 2.708], [6.295, 12.739, 12.094], [5.49, 13.225, 9.312], [5.226, 10.123, 11.723], [12.262, 6.674, 3.341], [9.59, 8.423, 6.419], [10.821, 9.948, 8.614], [7.288, 11.55, 7.725], [0.314, 4.156, 4.7], [3.244, 8.328, 9.651], [9.053, 11.89, 11.694], [6.009, 1.427, 2.416], [2.878, 9.964, 13.478], [3.571, 10.98, 6.121], [8.542, 3.924, 9.138], [12.897, 12.507, 5.059], [10.897, 1.612, 11.226], [14.278, 11.143, 8.933], [1.58, 7.313, 7.474], [11.154, 8.297, 1.228], [1.554, 7.777, 12.226], [2.734, 0.941, 8.873]], "Se": [[12.718, 9.871, 12.681], [6.983, 6.025, 5.431], [2.155, 4.365, 13.96], [1.605, 12.24, 3.203], [6.275, 13.08, 4.755], [4.861, 12.888, 1.519], [12.609, 14.125, 10.112], [9.409, 10.02, 13.702], [12.047, 13.498, 13.519], [4.131, 7.932, 0.383], [14.235, 2.344, 11.929], [4.108, 6.988, 3.948], [1.999, 4.983, 10.029], [5.29, 1.977, 14.251], [1.514, 0.601, 0.461], [9.192, 2.186, 1.183], [13.896, 2.534, 7.351], [7.507, 5.769, 1.229], [7.989, 1.859, 5.469], [11.576, 1.327, 4.467], [12.831, 5.724, 13.037], [5.379, 3.685, 8.281], [1.246, 12.721, 11.837], [13.124, 2.661, 1.019], [10.4, 0.573, 7.505], [10.607, 4.468, 6.069], [9.073, 6.517, 9.009], [7.2, 1.005, 9.329], [3.754, 1.812, 11.319], [9.196, 10.204, 4.529], [1.958, 0.245, 6.203]]}}, "run_times": ["melt and quench on a learned NEP in LAMMPS, and an anneal on PET-MAD-S 1.6, 6 runs (97 to 103 atoms): 729 to 1,339 s each on 4 vCPUs (AMD EPYC, Intel Xeon).", "r²SCAN+rVV10 relaxation in VASP, 6 runs (97 to 103 atoms): 430 to 926 s each on 16 vCPUs (AMD EPYC, Intel Xeon).", "r²SCAN response to a field in VASP, with no result, 3 runs: 71 to 5,952 s each on 16 vCPUs (AMD EPYC, Intel Xeon).", "r²SCAN+rVV10 elastic constants in VASP, 6 runs (97 to 103 atoms): 696 to 1,145 s each on 16 vCPUs (AMD EPYC, Intel Xeon).", "HSE06 levels in VASP, 4 runs (97 to 103 atoms): 114 to 230 s each on 16 vCPUs (AMD EPYC, Intel Xeon).", "r²SCAN optical spectrum in VASP, 4 runs (97 to 103 atoms): 300 to 530 s each on 16 vCPUs (AMD EPYC, Intel Xeon).", "r²SCAN response to a field in VASP (97 atoms): 3,789 s on 16 vCPUs (AMD EPYC).", "r²SCAN+rVV10 force constants in VASP (97 atoms): 367 s on 16 vCPUs (Intel Xeon)."]}